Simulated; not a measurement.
{"formula": "LaScGe2O7", "space_group": "C2", "property": "electronic permittivity and Born charges", "method": {"name": "HSE06 perturbation theory, with the ions held, on the structure from r²SCAN", "program": "dft", "known_error": "In our tests of HSE06 on 19 crystals without moments, the electronic permittivity was typically 2% from the measured one, and at worst 35% too low."}, "notes": ["The indices and the reflectance, at normal incidence, hold well below the gap and above the vibrations, and the polarisability is by Clausius and Mossotti's relation. A single permittivity is a mean over directions, and the single index and the reflectance follow from the mean electronic permittivity. The principal indices are listed lowest first, and the birefringence is their spread.", "Tensors have x along a and y in the plane of a and b, and a Born tensor is that of the atom at its site's listed position, with a row for each direction of the field. An element's sites are numbered in the structure's order.", "The structure's stability wasn't tested in HSE06.", "The remaining notes are on the crystal's structure and ground state.", "The gap in r²SCAN is typically 20 to 30% too narrow, by our tests."], "values": {"electronic_permittivity": 3.37, "refractive_index": 1.84, "principal_refractive_indices": [1.804, 1.839, 1.867], "birefringence": 0.062, "reflectance_below_the_gap": 0.087, "electronic_polarisability_Å3_per_formula_unit": 15.9, "electronic_permittivity_tensor": [[3.46, 0, 0.08], [0, 3.38, 0], [0.08, 0, 3.28]], "born_charges_e": [{"site": "La", "mean": 4.03, "tensor": [[4.28, 0, 0.46], [0, 4.18, 0], [0.47, 0, 3.63]]}, {"site": "Sc", "mean": 3.92, "tensor": [[4.37, 0, -0.06], [0, 3.87, 0], [0.12, 0, 3.52]]}, {"site": "Ge", "mean": 3.52, "tensor": [[3.54, 0.24, 0.05], [0.02, 3.4, 0], [-0.05, -0.06, 3.63]]}, {"site": "O1", "mean": -2.05, "tensor": [[-3.04, 0, 0.48], [0, -1.5, 0], [0.52, 0, -1.6]]}, {"site": "O2", "mean": -2.17, "tensor": [[-1.72, 0.09, -0.7], [0.07, -2.22, 0.13], [-0.68, 0.11, -2.56]]}, {"site": "O3", "mean": -2.09, "tensor": [[-1.98, 0.22, -0.07], [0.34, -2.42, 0.85], [-0.11, 0.77, -1.88]]}, {"site": "O4", "mean": -2.22, "tensor": [[-2.65, 0.09, 0.29], [0.15, -2.04, 0.77], [0.28, 0.73, -1.97]]}]}, "structure": {"cell": {"a": 7.082, "b": 8.912, "c": 4.857, "beta": 100.08}, "sites": [["La", "2a", 0, 0, 0], ["Sc", "2a", 0, 0.5963, 0], ["Ge", "4c", 0.2228, 0.2788, 0.4229], ["O", "2b", 0, 0.2075, 0.5], ["O", "4c", 0.115, 0.7853, 0.2654], ["O", "4c", 0.1969, 0.4443, 0.228], ["O", "4c", 0.2242, 0.6298, 0.7859]], "relaxed_in": "r²SCAN", "starting_structure": "a calculated one from the Alexandria database"}, "ground_state": {"method": "r²SCAN", "program": "dft", "energy_above_hull_meV_per_atom": 10, "magnetic_order": "none"}, "run_times": {"this_property": ["HSE06 single point (11 atoms, 16 k-points): 12 s on 16 vCPUs (AMD EPYC).", "HSE06 DFPT permittivity and Born charges with their ground state (11 atoms, 16 k-points, further k-points of its own for the field's response): 37 s on 16 vCPUs (AMD EPYC).", "Together these used 13 vCPU-minutes."]}}